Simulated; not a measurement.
{"formula": "C11H10O3", "space_group": "P2_1", "property": "point defect", "of": {"defect": "C vacancy", "site": ["C", "2a", 0.0067, 0.0001, 0.0682]}, "method": {"name": "r²SCAN+rVV10 supercell at one k-point, searched from several starting structures in PBEsol, corrected for its size, and set against HSE06's band edges", "program": "VASP 6.6.1, with our DFT code for the band edges and the permittivity, and pydefect 0.10.1 for the correction"}, "notes": ["The remaining notes are on the crystal's structure and ground state.", "In a crystal of molecules, the gap in r²SCAN+rVV10 was typically 35 to 45% narrower than by G₀W₀ in our tests."], "caution": "Some of these results are doubtful; see the notes after them.", "structure": {"cell": {"a": 7.107, "b": 6.103, "c": 10.294, "beta": 99.34}, "sites": [["C", "2a", 0.0067, 0.0001, 0.0682], ["C", "2a", 0.0017, 0.5, 0.7923], ["C", "2a", 0.058, 0.5159, 0.5076], ["C", "2a", 0.0956, 0.5032, 0.3801], ["C", "2a", 0.1714, 0.481, 0.75], ["C", "2a", 0.2097, 0.9963, 0.0342], ["C", "2a", 0.2024, 0.4715, 0.615], ["C", "2a", 0.2764, 0.4428, 0.3565], ["C", "2a", 0.3842, 0.4126, 0.5898], ["C", "2a", 0.3901, 0.9841, 0.8632], ["C", "2a", 0.4201, 0.3972, 0.4616], ["H", "2a", -0.0144, 0.5377, 0.297], ["H", "2a", 0.0834, 0.0607, 0.4752], ["H", "2a", 0.1325, 0.0081, 0.2744], ["H", "2a", 0.2981, 0.4667, 0.8247], ["H", "2a", 0.301, 0.4314, 0.2555], ["H", "2a", 0.3592, 0.9915, 0.7563], ["H", "2a", 0.4794, 0.1216, 0.9023], ["H", "2a", 0.4607, 0.8304, 0.8955], ["H", "2a", 0.4389, 0.8506, 0.5556], ["H", "2a", 0.4966, 0.3815, 0.6723], ["O", "2a", 0.1309, 0.4998, 0.0206], ["O", "2a", 0.2066, 0.9955, 0.9054], ["O", "2a", 0.3533, 0.9928, 0.116]], "relaxed_in": "r²SCAN+rVV10", "starting_structure": "a measured one from the Crystallography Open Database"}, "values": {"host_band_gap_eV": 2.65, "stable_charges": [0], "transition_levels": [], "formation_energy_with_fermi_level_at_valence_band_top_eV": {"+1": -0.17, "0": -0.42}, "formation_energy_with_fermi_level_in_mid_gap_eV": -0.42, "growth_for_these_energies": {"chemical_potentials_from_elements_at_0_K_eV": {"C": 0.0}, "in_equilibrium_with": ["the phases into which the crystal would decompose, in its place", "elemental C", "solid CH₄ from the Materials Project"]}}, "ground_state": {"method": "r²SCAN+rVV10", "program": "our DFT code", "energy_above_hull_meV_per_atom": 234, "magnetic_order": "none"}, "notes_on_the_results": {"notes": ["Its formation energy is below zero at every Fermi level, so either the crystal takes up this defect in bulk, or a competing phase that would limit it isn't listed.", "Charges from +2 to −2 were calculated, in a supercell of 96 atoms whose images lie 9.4 Å apart. There, at one mean-value k-point, away from Γ, VASP relaxed 15 defect structures with PBEsol, and then, with r²SCAN+rVV10, the best at each charge that the defect held. A relaxation stops, often at its first step in the second functional, once it is predicted to gain under 4 meV more in the first or 8 meV in the second, and that gain is counted. One that runs out of steps may have up to 50 meV left. The size correction (after Kumagai and Oba) uses a static permittivity of 3.2 to 5.3 by axis. Of three sites it is on the one that is lowest at a charge of 0, by 0.88 and 1.04 eV in PBEsol. Its other charges were started only there, and on another site its levels may differ. Of the eleven sites that C has, only three were calculated.", "Aligned by the mean electrostatic potential, HSE06's valence-band top lies 0.27 eV below r²SCAN+rVV10's, and its conduction-band bottom 0.38 eV above r²SCAN+rVV10's, whose gap is 2.00 eV with the supercell's settings. Unless it is said below, a deep level stays put while those edges move, so its depth changes by that edge's shift.", "The defect is neutral at every Fermi level, with no level in the gap. No positive state was found to be stable in the gap (though the crossing (+1/0) lies only 0.25 eV inside the valence band).", "At a charge of 0, one O atom nearby moves 1.3 Å, into the empty site, and then has 2 C at 1.35 to 1.39 Å.", "By these energies the crystal can't form from H₂ and O₂ at 1000 K and 1 bar (−0.71 eV for H and −1.10 eV for O), so, of the growths that its competing phases allow, the one that needs the least of those gases is taken, whether or not it is the best. These energies put the crystal 234 meV per atom above its competing phases of other formulas, so it is taken as level with them, which narrows the chemical potentials' range or fixes them.", "No growth is in equilibrium with so unstable a crystal. Its own atoms' chemical potentials are on average 0.23 eV higher than those that are used, and one element's may be many times that, which would shift the formation energies, but not the levels.", "At a charge of +1, where it isn't stable, the last carriers may be the band's own, which only so small a cell holds near the defect. Only the nearest neighbours are listed, so longer bonds may be left out. HSE06 often makes so wide a gap too narrow, by a few tenths of an eV or, in the widest, by over 2 eV, so levels may lie further from one edge or both than is given, and one just inside the true gap may be missed. The edges' error also passes into the formation energies of charged states, and of those with a shallow or localised carrier.", "The remaining notes are on the crystal's structure and ground state.", "Its volume ends 9% smaller and its cell's b ends 7% shorter than in the measured structure from which it began. The calculation leaves out thermal and zero-point expansion."], "on_the_method": {"known_error": "This sort of defect wasn't checked systematically, but donors' levels deeper than 0.1 eV were 0.4 eV from measured ones on average, and anion vacancies' 0.6 eV; formation energies were 0.5 eV off for Schottky and Frenkel pairs, nearly all in halides, and a like calculation of neutral oxygen vacancies was 0.8 eV off."}}, "run_times": {"this_property": ["Our DFT code, r²SCAN single point, 2 runs (48 atoms): 10 s (24 k-points) and 17 s (90 k-points) on 16 vCPUs (Intel Xeon).", "Our DFT code, r²SCAN single point with band energies, 3 runs (48 atoms): from 15 s (48 k-points, bands at 4 k-points) to 19 s (24 k-points, bands at 76 k-points) on 16 vCPUs, summing to 52 s.", "Our DFT code, HSE06 single point with band energies (48 atoms, 24 k-points, bands at 2 k-points): 8.4 min on 16 vCPUs (Intel Xeon).", "Our DFT code, r²SCAN DFPT Γ-point phonons, permittivity and Born charges with their ground state (48 atoms, 36 k-points, further k-points of its own for the field's response): 3.9 min on 16 vCPUs (Intel Xeon).", "pydefect, finite-size charge corrections, 11 runs: 2 s each on 4 vCPUs, summing to 22 s.", "Its runs, timed or not, include those on the perfect crystal, and any on an element, but not those behind its hull of competing phases."]}}